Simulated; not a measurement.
{"formula": "BaMoO3(SeO3)", "space_group": "P2_1/c", "property": "point defect", "of": {"defect": "interstitial Ba"}, "method": {"name": "r²SCAN supercell at one k-point, searched from several starting structures in PBEsol, corrected for its size, and set against HSE06's band edges", "program": "VASP 6.6.1, with our DFT code for the band edges and the permittivity, and pydefect 0.10.1 for the correction"}, "notes": ["Charges from +2 to 0 were calculated, in a supercell of 72 atoms whose images lie 10.0 Å apart. There, at one mean-value k-point, away from Γ, VASP relaxed six defect structures with PBEsol, and then, with r²SCAN, the best at each charge that the defect held. A relaxation stops, often at its first step in the second functional, once it is predicted to gain under 4 meV more in the first or 8 meV in the second, and that gain is counted. One that runs out of steps may have up to 50 meV left. The size correction (after Kumagai and Oba) uses a static permittivity of 10.4 to 14.5 by axis.", "Only its likeliest places were calculated, so a lower one may have been missed. Only the nearest neighbours are listed, so longer bonds may be left out.", "The remaining notes are on the crystal's structure and ground state.", "In a wide-gap oxide of Ti, V, Nb, Ta, Mo or W, the gap in r²SCAN is typically 0 to 15% below the measured edge of absorption, by our tests."], "caution": "Some of these results are doubtful; see the notes after them.", "values": {"stable_charges": null, "transition_levels": null, "formation_energy_with_fermi_level_at_valence_band_top_eV": null, "formation_energy_with_fermi_level_in_mid_gap_eV": null}, "structure": {"cell": {"a": 6.274, "b": 10.217, "c": 8.399, "beta": 95.21}, "sites": [["Ba", "4e", 0.2335, 0.1906, 0.0124], ["Mo", "4e", 0.2731, 0.5793, 0.2319], ["Se", "4e", 0.2084, 0.6025, 0.8243], ["O", "4e", 0.0611, 0.0173, 0.2254], ["O", "4e", 0.0834, 0.7388, 0.7409], ["O", "4e", 0.1058, 0.6137, 0.0043], ["O", "4e", 0.3114, 0.088, 0.6982], ["O", "4e", 0.3163, 0.5894, 0.4414], ["O", "4e", 0.4927, 0.153, 0.3258]], "relaxed_in": "r²SCAN", "starting_structure": "a calculated one from the Materials Project"}, "ground_state": {"method": "r²SCAN", "program": "our DFT code", "energy_above_hull_meV_per_atom": 0, "magnetic_order": "none"}, "notes_on_the_results": {"notes": ["The band edges are HSE06's, by our DFT code, 4.4 eV apart. Aligned by the mean electrostatic potential, HSE06's valence-band top lies 0.63 eV below r²SCAN's, and its conduction-band bottom 0.38 eV above r²SCAN's, whose gap is 3.41 eV with the supercell's settings. Unless it is said below, a deep level stays put while those edges move, so its depth changes by that edge's shift.", "The defect's levels aren't settled, since at a charge of +2 and 0 the whole cell rearranged. Started from the same rearrangement, the perfect supercell gains nothing that matters in PBEsol, so the rearrangement is the defect's own, and reaches too far for this cell.", "The study goes on without counting those runs of the defect, so none of the numbers below is settled. That leaves no calculated state at a charge of 0, though one there may be stable. It may lie far lower, so any formation energy below may be far too high, and any charge beyond those that were calculated is a guess. As the Fermi level rises through the gap, the defect's charge goes from +2 to +1, then 0. (+2/+1) lies 3.11 eV above the valence-band top and 1.31 eV below the conduction-band bottom. (+1/0) isn't settled: at a charge of 0, a state that holds its electron may be missing. It isn't known whether the defect can turn negative.", "At a charge of +2, it has 7 O at 2.54 to 2.80 Å and 1 Se at 3.01 Å, and one O atom has moved 1.6 Å away from it. At a charge of +1, with one unpaired electron and 65% of the atoms' spin on one Mo, it has 7 O at 2.54 to 2.94 Å and 1 Se at 3.07 Å, and one O atom has moved 1.8 Å away from it.", "Formation energy, not settled: 7.03 eV with the Fermi level in mid-gap (2.61 eV at the valence-band top and 9.95 eV or less at the conduction-band bottom), under the conditions of growth that favour the defect most, with a chemical potential, counted from the element at 0 K, of −7.02 eV for Ba, in equilibrium with elemental Se, solid BaMoO₄ from the Materials Project and solid BaSe₂O₅ from the Materials Project. Under the conditions that favour it least, it costs 0.11 eV more.", "At a charge of +1 the defect can capture a hole from the valence-band top, which frees 3.11 eV. Its luminescence isn't settled, since its levels aren't, so these numbers are only for information. The atoms then move, by 6.5 amu^½ Å in mass-weighted distance, and give 0.82 eV to phonons, so the emission peaks at 2.29 eV. Of that relaxation, 0.32 eV is the correction for the cell's size, mostly for the ions' polarisation beyond it. The motion and its forces are only those within the cell. By the forces that set off that motion, the phonons' mean energy is 74 meV, and so the Huang–Rhys factor is 11. That makes the band 0.58 eV wide at half its height in the cold, and 0.61 eV at 300 K. The two states' parabolas cross 1.6 eV up, which is the classical barrier to capture without light. Any error in HSE06's gap passes into these energies.", "At a charge of +2 and 0 at least one starting structure didn't settle, or rearranged the whole cell, and is left out.", "These further numbers aren't settled. States at a charge of +2 and 0 aren't counted, since the whole cell rearranged. If they are counted, then by r²SCAN's own states, at +2, +1 and 0, the metastable (+1/0) lies 1.34 eV above the valence-band top, and (+2/0) lies 1.36 eV below the conduction-band bottom. The formation energy in mid-gap is then 5.35 eV, under the conditions of growth that favour the defect most."], "on_the_method": {"known_error": "This sort of defect wasn't checked systematically, but donors' levels deeper than 0.1 eV were 0.4 eV from measured ones on average, and anion vacancies' 0.6 eV; formation energies were 0.5 eV off for Schottky and Frenkel pairs, nearly all in halides, and a like calculation of neutral oxygen vacancies was 0.8 eV off."}}, "run_times": {"this_property": ["Our DFT code, r²SCAN single point (36 atoms, 24 k-points): 34 s on 4 vCPUs (AMD EPYC).", "Our DFT code, HSE06 single point with band energies (36 atoms, 12 k-points, bands at 2 k-points): 4.0 min on 16 vCPUs (AMD EPYC).", "Our DFT code, r²SCAN single point with band energies (36 atoms, 45 k-points, bands at 4 k-points): 14 s on 16 vCPUs (AMD EPYC).", "Our DFT code, r²SCAN DFPT Γ-point phonons, permittivity and Born charges with their ground state (36 atoms, 24 k-points, further k-points of its own for the field's response): 2.3 min on 16 vCPUs (AMD EPYC).", "pydefect, finite-size charge corrections, 9 runs: 2 to 3 s each on 4 vCPUs (AMD EPYC), summing to 24 s.", "Its runs, timed or not, include those on the perfect crystal, and any on an element, but not those behind its hull of competing phases."]}}